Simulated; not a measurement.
{"formula": "PuSe", "space_group": "R-3m", "property": "plasma frequency and Fermi velocity", "method": {"name": "r²SCAN", "program": "The DFT code and BoltzTraP2 26.3.1", "known_error": "In our tests on 28 metals, its plasma frequencies missed the measured ones by 13% in the median and were mostly too high, most of all in the magnets Fe and FeSn, at 1.7 and 2.6 times the measured."}, "notes": ["BoltzTraP2 interpolated the bands from 598 irreducible k-points. The sums over the Fermi surface are at 300 K, without spin–orbit coupling. The plasma frequency is Drude's, unscreened. All electrons are taken to have one mean free path λ, which isn't calculated. Correlations that make electrons heavier are left out.", "In reality an actinide's 5f bands are much changed by spin–orbit coupling and by correlation, which are left out, so these figures are only a rough guide wherever those bands reach the Fermi level.", "These are the figures of the magnetic order that is given, and can change much with that order.", "The remaining notes are on the crystal's structure and ground state.", "A partly filled 5f shell has several states in r²SCAN, and a calculation can end in one that is up to 0.1 eV per atom above the lowest, with another gap and another ranking of the magnetic orders. In our tests, r²SCAN's volumes for metals with moments on plutonium ran from 6% too small to 10% too large. An order of the 5f electrons can distort a crystal far more here than it really does: in our tests it strained a cubic one by 3.5%.", "The ground state's moments on plutonium are the spins alone, without the orbital moments that spin–orbit coupling brings. The real moments on plutonium, and their order, may be quite different, and in many such metals they vanish.", "DFT can miss strong correlation in the 5f bands of plutonium, so the real states at the Fermi level may be quite different.", "r²SCAN can give a metal moments that are too large, or that the real one lacks, and can choose the wrong order."], "caution": "The crystal's structure or ground state is in some doubt; see the notes after the results.", "structure": {"cell": {"a": 4.072, "c": 10.668}, "sites": [["Pu", "3a", 0, 0, 0], ["Se", "3b", 0, 0, 0.5]], "relaxed_in": "r²SCAN", "starting_structure": "a measured one from the Crystallography Open Database"}, "values": {"plasma_frequency_eV": 0.97, "rms_fermi_velocity_1e5_m_per_s": 1.19, "resistivity_times_mean_free_path_1e-16_ohm_m2": 71.8, "lowest_plasma_frequency_eV": 0.55, "highest_plasma_frequency_eV": 1.12, "resistivity_times_mean_free_path_along_best_axis_1e-16_ohm_m2": 56.0, "resistivity_times_mean_free_path_along_worst_axis_1e-16_ohm_m2": 164}, "ground_state": {"method": "r²SCAN", "program": "dft", "energy_above_hull_meV_per_atom": 0, "magnetic_order": "antiferromagnetic"}, "notes_on_the_results": {"notes": ["The plasma frequency is 1.12 eV in the ab plane and 0.55 along c, with a root mean square of 0.97. On their own k-mesh, these sums have 0.65 states per eV and atom at the Fermi level.", "The resistivity times λ is 56.0 × 10⁻¹⁶ Ω m² in the ab plane and 164 along c, with a harmonic mean of 71.8.", "The remaining notes are on the crystal's structure and ground state.", "Its volume ends 6% larger than in the measured structure from which it began, which is beyond the usual error.", "The crystal's relaxation began in space group Fm-3m with 2 atoms in the primitive cell, and didn't keep that symmetry."]}, "run_times": {"this_property": ["r²SCAN single point with band energies, 5 runs (4 atoms, 2,048 k-points, spin-polarised): from 22 s (bands at 320 k-points) to 28 s (bands at 598 k-points) on 16 vCPUs (AMD EPYC), summing to 2.1 min.", "BoltzTraP2, band interpolation and Boltzmann transport, 3 runs (4 atoms, 8 bands): from 5 s (98 irreducible k-points) to 6 s (598 irreducible k-points) on 4 vCPUs (Intel Xeon), summing to 16 s.", "Together these used 35 vCPU-minutes."]}}